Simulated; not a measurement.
{"formula": "CuMgMn3O8", "space_group": "C2/m", "property": "refractive index and optical absorption", "method": {"name": "r²SCAN+U by independent particles, moved to HSE06's gap, without excitons, local fields, phonons or spin–orbit coupling", "program": "dft", "known_error": "We have no test on magnets, and in our tests on 54 other crystals with direct gaps over 1.2 eV, it missed the refractive index measured below the gap by 3% on average."}, "notes": ["The onsets share the error of HSE06's gap. In our tests on 44 magnetic insulators of 3d metals, HSE06 missed the measured gap, mostly an edge of absorption, by 0.7 eV on average, and was usually too wide.", "Coordinates of k are in the reciprocal axes of the conventional cell.", "The remaining notes are on the crystal's structure and ground state.", "r²SCAN binds monovalent Cu in oxides too weakly against divalent Cu and the metal, by about 0.1 eV for each Cu atom in our test against measurement. So it makes Cu₂O unstable against CuO and Cu, though the real one is stable.", "r²SCAN+U can choose the wrong magnetic order, or give one to a crystal that really has none."], "caution": "Some of these results are doubtful; see the notes after them.", "values": {"refractive_index_at_long_wavelengths": 2.18, "electronic_permittivity": 4.77, "refractive_index_at_589_nm": 2.28, "refractive_index_at_589_nm_by_polarisation": {"nearly perpendicular to the ab plane": 2.02, "along b": 2.38, "at 3° from a": 2.41}, "birefringence_at_long_wavelengths": 0.321, "birefringence_at_589_nm": 0.39, "abbe_number": null, "onset_of_direct_absorption_at_1_per_μm_eV": 3.05, "onset_above_band_gap_eV": 0.51, "onset_of_direct_absorption_at_10_per_μm_eV": 3.14, "direct_absorption_at_589_nm_per_μm": 0, "efficiency_of_an_ideal_solar_cell_0.5_μm_thick_by_direct_absorption_percent": 3.1}, "structure": {"cell": {"a": 10.184, "b": 5.673, "c": 5.915, "beta": 123.35}, "sites": [["Cu", "2a", 0, 0, 0], ["Mg", "2d", 0, 0.5, 0.5], ["Mn", "2b", 0, 0.5, 0], ["Mn", "4e", 0.25, 0.25, 0], ["O", "4i", 0.2628, 0, 0.2215], ["O", "4i", 0.2721, 0, 0.8034], ["O", "8j", 0.0245, 0.2605, 0.8001]], "relaxed_in": "r²SCAN+U (U = 1.7 eV on Mn)", "starting_structure": "a calculated one from the Materials Project"}, "ground_state": {"method": "r²SCAN+U", "program": "dft", "energy_above_hull_meV_per_atom": 64, "magnetic_order": "ferrimagnetic", "kind_of_order_is_decided_in_this_method": false}, "notes_on_the_results": {"notes": ["Every transition is moved up by 2.20 eV, which makes the least direct gap 3.05 eV, as in HSE06. The band gap in HSE06 is 2.54 eV, and without phonons nothing is absorbed between the two.", "The transition across r²SCAN+U's least direct gap, at a point near k = (0, 0.4, 0.5), is weak: its Kane energy 2|p|²/m is 0.13 eV, as a mean over polarisations. No transition at that point up to 3.0 eV higher has a mean Kane energy of 1 eV. But absorption is strong just above that gap, so the transition across the least direct gap doesn't describe the edge.", "Some polarisation reaches 1 per μm at 3.05 eV, and at 3.15 eV all of them do, a spread of 0.10 eV. The first polarisation lies at 8° from a and the last perpendicular to the ab plane, 83° apart.", "Up to 10 eV, the mean ε₂, smoothed by 0.1 eV, has peaks of 1.5 at 3.2 eV, 7.2 at 5.5 eV and 5.7 at 7.5 eV.", "The mean index rises by 0.0855 from 656 to 486 nm, for an Abbe number of 14.9, which doesn't count, since with phonons the crystal would absorb some of that light across its indirect gap.", "Sunlight (AM1.5G) offers 5.7 mA/cm² above the band gap of 2.54 eV, of which a film 500 nm thick on a mirror, with no reflection at its front, absorbs 1.5 by direct transitions. With only the radiative loss of a perfect absorber with that gap, a film's efficiency would be 3.1%. With so indirect a gap a real film also absorbs with a phonon's help, as silicon does, and could be far more efficient. That is as uncertain as the absorption near the edge.", "The shift exceeds the gap that it corrects, so the strength of the absorption near the edge is uncertain. Where that absorption is strong, the index is uncertain too, even at long wavelengths. In a magnet one shift for all transitions is crude, and those within an ion's own shell, which colour many such crystals, are missing.", "The remaining notes are on the crystal's structure and ground state.", "The crystal's relaxation began in space group R-3m with 13 atoms in the primitive cell, and didn't keep that symmetry.", "The magnetic order is undecided, since the order that was lowest in rougher runs has no final run on this structure.", "The pattern of the opposed spins is in doubt, since the order that was lowest in rougher runs seems to lack a change of structure by which the ground state gained.", "The crystal has moments on Cu, which has no U, and in our tests on such compounds the gap in r²SCAN+U was typically a third of HSE06's."]}, "run_times": {"this_property": ["HSE06 single point with band energies (13 atoms, 48 k-points, bands at 5 k-points, spin-polarised): 40 s on 16 vCPUs (AMD EPYC).", "r²SCAN+U single point with independent-particle optics (13 atoms, 300 k-points, 114 bands, k·p interpolation between the k-points, spin-polarised): 81 s on 16 vCPUs (AMD EPYC).", "r²SCAN+U single point with independent-particle optics (13 atoms, 300 k-points, 1 k-point for the optics, 32 empty bands, spin-polarised): 55 s on 16 vCPUs (AMD EPYC).", "Together these used 47 vCPU-minutes."]}}